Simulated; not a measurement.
{"formula": "MgCdTe2", "space_group": "Pm", "property": "electric field gradients and quadrupole couplings", "method": {"name": "r²SCAN+rVV10", "program": "dft", "known_error": "In our tests on 74 crystals, 83 quadrupole couplings of various elements lay typically 10% from the measured ones, and within 25% four times in five, though small ones can be far off."}, "notes": ["The gradients are for atoms at rest. Vzz is the tensor's principal value of largest size. A coupling is the size of eQVzz/h, for the isotope's tabulated quadrupole moment Q (Stone, IAEA, INDC(NDS)-0833, 2021). A site's number counts its element's sites in the structure's order.", "Spin–orbit coupling is left out, which can move the gradients at and beside Te. In our tests it moved some heavy elements' by next to nothing, and Bi's in Bi₂Se₃ by over half.", "The remaining notes are on the crystal's structure and ground state.", "The gap in r²SCAN+rVV10 is typically 20 to 30% too narrow, by our tests.", "With spin–orbit coupling a gap in r²SCAN+rVV10 is usually too narrow, so it needn't be nearer the real one than the gap without."], "caution": "The crystal's structure or ground state is in some doubt; see the notes after the results.", "structure": {"cell": {"a": 7.862, "b": 4.66, "c": 7.87, "beta": 108.48}, "sites": [["Mg", "1a", 0, 0, 0], ["Mg", "1b", 0.2502, 0.5, 0.2663], ["Cd", "1a", 0.5095, 0, 0.5082], ["Cd", "1b", 0.5025, 0.5, 0.003], ["Te", "1a", 0.1188, 0, 0.3823], ["Te", "1a", 0.6288, 0, 0.8831], ["Te", "1b", 0.1217, 0.5, 0.8805], ["Te", "1b", 0.6395, 0.5, 0.3842]], "relaxed_in": "r²SCAN+rVV10", "starting_structure": "a calculated one from the Alexandria database"}, "values": {"sites": {"Mg1": {"Vzz_1e21_V_per_m2": 0.38, "asymmetry": 0.33, "Vzz_axis": "at 80° to its shortest bond (to Te)", "isotope": "25Mg", "quadrupole_coupling_size_MHz": 1.83, "highest_NQR_line_MHz": 0.537}, "Mg2": {"Vzz_1e21_V_per_m2": -0.43, "asymmetry": 0.41, "Vzz_axis": "along b", "isotope": "25Mg", "quadrupole_coupling_size_MHz": 2.05, "highest_NQR_line_MHz": 0.596}, "Cd1": {"Vzz_1e21_V_per_m2": 2.42, "asymmetry": 0.06}, "Cd2": {"Vzz_1e21_V_per_m2": 0.64, "asymmetry": 0.46}, "Te1": {"Vzz_1e21_V_per_m2": 11.3, "asymmetry": 0.32}, "Te2": {"Vzz_1e21_V_per_m2": -11.0, "asymmetry": 0.23}, "Te3": {"Vzz_1e21_V_per_m2": 10.3, "asymmetry": 0.09}, "Te4": {"Vzz_1e21_V_per_m2": -9.25, "asymmetry": 0.37}}}, "ground_state": {"method": "r²SCAN+rVV10", "program": "dft", "energy_above_hull_meV_per_atom": 71, "magnetic_order": "none"}, "notes_on_the_results": {"notes": ["The remaining notes are on the crystal's structure and ground state.", "Another structure of this formula, one from the Materials Project in space group R3m, lies 68 meV per atom below the crystal."]}, "run_times": {"this_property": ["r²SCAN+rVV10 single point with electric field gradients (8 atoms, 128 k-points): 29 s on 4 vCPUs (AMD EPYC)."]}}